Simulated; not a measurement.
{"formula": "Ba2LaSbO6", "space_group": "R-3", "property": "Mössbauer parameters", "of": {"nucleus": "121Sb"}, "method": {"name": "r²SCAN", "program": "dft", "known_error": "In our tests its isomer shifts missed 16 measured ones by 0.5 mm/s on average, and its quadrupole couplings missed 83 measured ones of various elements, three of them Sb's, by 10% in the median."}, "notes": ["The parameters are for atoms at rest. The coupling is eQVzz, for a tabulated quadrupole moment Q of −543 mb (Stone, IAEA, INDC(NDS)-0833, 2021).", "The isomer shift is against InSb, from the density at the nucleus by a straight line that is fitted to measured shifts. In our tests that line put InSb itself at +0.47 mm/s, and not at zero. How well it ranks similar crystals hasn't been tested.", "Spin–orbit coupling is left out, which can move the gradients at and beside Sb. In our tests it moved some heavy elements' by next to nothing, and Bi's in Bi₂Se₃ by over half.", "The remaining notes are on the crystal's structure and ground state.", "The gap in r²SCAN is typically 20 to 30% too narrow, by our tests."], "values": {"sites": {"Sb": {"isomer_shift_mm_per_s": 8.02, "quadrupole_coupling_mm_per_s": -0.09, "Vzz_1e21_V_per_m2": 0.2, "asymmetry": 0, "Vzz_axis": "along c"}}}, "structure": {"cell": {"a": 6.14, "c": 14.85}, "sites": [["Ba", "6c", 0, 0, 0.2519], ["La", "3a", 0, 0, 0], ["Sb", "3b", 0, 0, 0.5], ["O", "18f", 0.031, 0.4664, 0.2441]], "relaxed_in": "r²SCAN", "starting_structure": "a calculated one from the Materials Project"}, "ground_state": {"method": "r²SCAN", "program": "dft", "energy_above_hull_meV_per_atom": 0, "magnetic_order": "none"}, "notes_on_the_results": {"notes": ["By Löwdin's projections, Sb's valence shell holds 0.97 s and 1.81 p electrons, of which the p orbital along the axis of Vzz holds 0.60 electrons, and the two across it 0.60 each on average. These counts move charge from anions to cations, so they compare only between sites with like neighbours, and to about 0.03 electron. So small an imbalance says little about the gradient. In a few test crystals an s electron was worth about −19 mm/s of shift, and a p electron +1."]}, "run_times": {"this_property": ["r²SCAN single point with electric field gradients (10 atoms, 6×6×6 k-mesh): 7 s on 4 vCPUs (AMD EPYC).", "r²SCAN single point (10 atoms, 6×6×6 k-mesh): 9 s on 4 vCPUs (AMD EPYC).", "Together these used 64 vCPU-seconds."]}}